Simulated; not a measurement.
{"material": "CuPd(110) on NbSi₂(0001) (C40 structure)", "family": "metal films on ceramics with which they would react", "design": {"metal": "CuPd(110)", "substrate": "NbSi2(0001)"}, "interface": "CuPd(110) on NbSi₂(0001) (C40 structure)", "metal_structure": "caesium chloride", "model": "A clean film on a clean face, at 0 K. It is strained to a common cell with at least six of its atoms to a layer, and never to a smaller one or a multiple of that, even where the two lattices match, so it usually meets the face at many different sites. The work of adhesion is the work to part them, or twice the metal's surface energy if that is less. The contact angle follows from it by the Young–Dupré equation.", "method": "r²SCAN+rVV10 with PAW at 450 eV, in the DFT code. The learned potential PET-MAD searched for the face's reconstruction and the film's placing, and DFT relaxed the lowest that it found, with the ceramic's lower half held and the film's outer layers rigid. There is no dipole correction. Each material's crystal and surface energy, and an insulator's band edges, were calculated once beforehand, and aren't among this design's timed runs.", "check_against_measurements": {"summary": "This method failed its check. On 45 pairs that would react, changes in the work of adhesion were 1.3 J/m² from those of liquid drops, mostly read at second hand, where 0.45 was allowed and predicting none gives 0.94. Under half of the large changes had the right sign. The drops' works were divided by 0.78, for temperature. A real drop lies on the products of its reaction, while this film lies on the unreacted crystal. The angle was not scored, and the height and any barrier are unchecked.", "properties": {}}, "warnings": ["The film is perfectly ordered, and none of its elements is let gather at a face. Its contact angle is only formal."], "work_of_adhesion_J_per_m2": 3.9, "work_to_part_J_per_m2": 4.13, "work_to_part_before_sides_relax_J_per_m2": 4.33, "work_to_part_by_PET_MAD_J_per_m2": 3.52, "given_back_as_sides_relax_J_per_m2": {"film": 0.14, "ceramic": 0.07}, "contact_angle_degrees": 0, "metal_surface_energy_J_per_m2": 1.95, "ceramic_surface_energy_mean_of_both_faces_J_per_m2": 2.64, "first_layer_above_highest_ceramic_atom_angstrom": 2.06, "first_layer_to_nearest_ceramic_atom": {"Cu–Nb": {"least_angstrom": 2.5, "mean_angstrom": 2.71, "film_atoms": 8, "film_atoms_near_the_least": 6, "near_means_within_angstrom": 0.35}, "Cu–Si": {"least_angstrom": 2.43, "mean_angstrom": 2.89, "film_atoms": 8, "film_atoms_near_the_least": 4, "near_means_within_angstrom": 0.35}, "Pd–Nb": {"least_angstrom": 2.94, "mean_angstrom": 3.0, "film_atoms": 8, "film_atoms_near_the_least": 8, "near_means_within_angstrom": 0.35}, "Pd–Si": {"least_angstrom": 2.32, "mean_angstrom": 2.35, "film_atoms": 8, "film_atoms_near_the_least": 8, "near_means_within_angstrom": 0.35}}, "in_the_top_angstrom_of_a_cell_of_the_bare_face": "2 Si and 1 Nb", "area_angstrom2": 99.1, "film_principal_strains": [0.008, -0.0124], "angle_as_laid_between_film_shortest_in_plane_bond_and_face_shortest_repeat_degrees": 5.8, "k_mesh": [3, 2, 1], "crystals": ["NbSi₂ is indexed in P6222, with a = 4.783 Å, c = 6.579 Å, as DFT relaxed it. It started from the Crystallography Open Database's entry 1532204, which PET-MAD relaxed first.", "CuPd is indexed in Pm-3m, with a = 2.966 Å, as DFT relaxed it. It started from the Crystallography Open Database's entry 9008813, which PET-MAD relaxed first."], "structure_relaxed_by_PET_MAD": {"cell_angstrom": [[0.0, 8.285, 0.0], [-11.958, 4.143, 0.0], [0.0, 0.0, 30.529]], "elements": ["Nb", "Nb", "Nb", "Nb", "Nb", "Si", "Si", "Si", "Si", "Si", "Si", "Si", "Si", "Si", "Si", "Nb", "Nb", "Nb", "Nb", "Nb", "Si", "Si", "Si", "Si", "Si", "Si", "Si", "Si", "Si", "Si", "Nb", "Nb", "Nb", "Nb", "Nb", "Si", "Si", "Si", "Si", "Si", "Si", "Si", "Si", "Si", "Si", "Nb", "Nb", "Nb", "Nb", "Nb", "Si", "Si", "Si", "Si", "Si", "Si", "Si", "Si", "Si", "Si", "Nb", "Nb", "Nb", "Nb", "Nb", "Si", "Si", "Si", "Si", "Si", "Si", "Si", "Si", "Si", "Si", "Nb", "Nb", "Nb", "Nb", "Nb", "Si", "Si", "Si", "Si", "Si", "Si", "Si", "Si", "Si", "Si", "Pd", "Pd", "Pd", "Pd", "Pd", "Pd", "Pd", "Pd", "Cu", "Cu", "Cu", "Cu", "Cu", "Cu", "Cu", "Cu", "Pd", "Pd", "Pd", "Pd", "Pd", "Pd", "Pd", "Pd", "Cu", "Cu", "Cu", "Cu", "Cu", "Cu", "Cu", "Cu", "Pd", "Pd", "Pd", "Pd", "Pd", "Pd", "Pd", "Pd", "Cu", "Cu", "Cu", "Cu", "Cu", "Cu", "Cu", "Cu", "Pd", "Pd", "Pd", "Pd", "Pd", "Pd", "Pd", "Pd", "Cu", "Cu", "Cu", "Cu", "Cu", "Cu", "Cu", "Cu"], "positions_angstrom": [[-5.978, 6.216, 5.577], [-8.37, 10.359, 5.577], [-10.762, 6.216, 5.577], [-1.195, 6.216, 5.577], [-3.587, 2.074, 5.577], [-3.615, 4.82, 5.501], [-6.007, 8.963, 5.501], [-8.399, 4.82, 5.501], [-10.79, 8.963, 5.501], [-1.224, 0.678, 5.501], [-8.341, 7.613, 5.5], [-10.733, 11.756, 5.5], [-1.166, 3.471, 5.5], [-3.558, 7.613, 5.5], [-5.949, 3.471, 5.5], [-8.371, 6.215, 7.74], [-10.763, 10.358, 7.74], [-1.196, 2.073, 7.74], [-3.588, 6.215, 7.74], [-5.979, 2.073, 7.74], [-5.909, 7.622, 7.698], [-8.3, 3.479, 7.698], [-10.692, 7.622, 7.698], [-1.125, 7.622, 7.698], [-3.517, 3.479, 7.698], [-6.05, 4.809, 7.698], [-8.442, 8.952, 7.698], [-10.834, 4.809, 7.698], [-1.267, 4.809, 7.698], [-3.659, 8.952, 7.698], [-4.783, 4.143, 9.91], [-7.175, 8.285, 9.91], [-9.567, 4.143, 9.91], [0.0, 4.142, 9.91], [-2.392, 8.285, 9.91], [-7.175, 5.458, 9.91], [-9.567, 9.6, 9.91], [0.0, 1.315, 9.91], [-2.392, 5.458, 9.91], [-4.783, 9.6, 9.91], [-4.783, 6.97, 9.91], [-7.175, 2.828, 9.91], [-9.567, 6.97, 9.91], [0.0, 6.97, 9.91], [-2.392, 2.828, 9.91], [-5.981, 6.214, 12.1], [-8.373, 10.358, 12.11], [-10.763, 6.212, 12.118], [-1.194, 6.208, 12.111], [-3.587, 2.066, 12.1], [-3.53, 4.794, 12.099], [-5.927, 8.941, 12.101], [-8.318, 4.802, 12.103], [-10.708, 8.941, 12.115], [-1.138, 0.646, 12.106], [-8.428, 7.634, 12.102], [-10.817, 11.768, 12.112], [-1.249, 3.478, 12.1], [-3.64, 7.623, 12.096], [-6.036, 3.486, 12.095], [-8.374, 6.219, 14.285], [-10.758, 10.355, 14.307], [-1.183, 2.063, 14.287], [-3.581, 6.206, 14.278], [-5.977, 2.074, 14.278], [-5.93, 7.633, 14.28], [-8.332, 3.502, 14.308], [-10.707, 7.634, 14.337], [-1.134, 7.616, 14.313], [-3.532, 3.476, 14.279], [-6.019, 4.802, 14.275], [-8.418, 8.948, 14.307], [-10.807, 4.791, 14.335], [-1.22, 4.779, 14.307], [-3.62, 8.93, 14.277], [-4.778, 4.139, 16.434], [-7.168, 8.287, 16.45], [-9.559, 4.143, 16.508], [-11.957, 8.282, 16.511], [-2.387, 8.279, 16.453], [-7.082, 5.504, 16.474], [-9.504, 9.653, 16.559], [-11.985, 5.469, 16.538], [-2.393, 5.388, 16.441], [-4.723, 9.576, 16.464], [-4.829, 6.986, 16.47], [-7.168, 2.888, 16.443], [-9.53, 6.964, 16.525], [-0.038, 6.914, 16.566], [-2.47, 2.772, 16.48], [-7.791, 10.308, 18.531], [-7.756, 14.542, 18.614], [-10.731, 14.496, 18.462], [-10.729, 10.35, 18.567], [-13.704, 14.446, 18.608], [-13.665, 10.393, 18.512], [-16.707, 14.578, 18.655], [-16.714, 18.552, 18.657], [-9.21, 12.439, 18.987], [-9.28, 16.556, 18.593], [-12.249, 16.55, 18.994], [-12.177, 12.432, 18.597], [-15.084, 16.577, 18.611], [-15.323, 12.404, 18.83], [-18.338, 16.554, 18.626], [-18.095, 12.44, 18.818], [-7.664, 12.427, 20.883], [-7.785, 8.266, 20.78], [-10.637, 16.574, 20.848], [-10.819, 12.398, 20.848], [-13.799, 16.544, 20.88], [-13.67, 12.423, 20.782], [-16.706, 16.559, 20.753], [-16.711, 12.414, 20.913], [-9.214, 10.397, 20.782], [-9.264, 14.439, 20.775], [-12.194, 14.536, 20.772], [-12.247, 10.291, 20.781], [-15.217, 14.46, 20.796], [-15.187, 18.653, 20.767], [-18.226, 14.466, 20.772], [-18.203, 18.652, 20.797], [-7.738, 10.34, 22.931], [-7.738, 14.482, 22.931], [-10.728, 14.482, 22.931], [-10.728, 10.34, 22.931], [-13.718, 14.482, 22.931], [-13.718, 10.34, 22.931], [-16.707, 14.482, 22.931], [-16.707, 18.625, 22.931], [-9.233, 12.411, 22.931], [-9.233, 16.554, 22.931], [-12.223, 16.554, 22.931], [-12.223, 12.411, 22.931], [-15.212, 16.554, 22.931], [-15.212, 12.411, 22.931], [-18.202, 16.554, 22.931], [-18.202, 12.411, 22.931], [-7.738, 12.411, 25.029], [-7.738, 8.268, 25.029], [-10.728, 16.554, 25.029], [-10.728, 12.411, 25.029], [-13.718, 16.554, 25.029], [-13.718, 12.411, 25.029], [-16.707, 16.554, 25.029], [-16.707, 12.411, 25.029], [-9.233, 10.34, 25.029], [-9.233, 14.482, 25.029], [-12.223, 14.482, 25.029], [-12.223, 10.34, 25.029], [-15.212, 14.482, 25.029], [-15.212, 18.625, 25.029], [-18.202, 14.482, 25.029], [-18.202, 18.625, 25.029]]}, "structure_relaxed_by_DFT": {"cell_angstrom": [[0.0, 8.285, 0.0], [-11.958, 4.143, 0.0], [0.0, 0.0, 30.529]], "elements": ["Nb", "Nb", "Nb", "Nb", "Nb", "Si", "Si", "Si", "Si", "Si", "Si", "Si", "Si", "Si", "Si", "Nb", "Nb", "Nb", "Nb", "Nb", "Si", "Si", "Si", "Si", "Si", "Si", "Si", "Si", "Si", "Si", "Nb", "Nb", "Nb", "Nb", "Nb", "Si", "Si", "Si", "Si", "Si", "Si", "Si", "Si", "Si", "Si", "Nb", "Nb", "Nb", "Nb", "Nb", "Si", "Si", "Si", "Si", "Si", "Si", "Si", "Si", "Si", "Si", "Nb", "Nb", "Nb", "Nb", "Nb", "Si", "Si", "Si", "Si", "Si", "Si", "Si", "Si", "Si", "Si", "Nb", "Nb", "Nb", "Nb", "Nb", "Si", "Si", "Si", "Si", "Si", "Si", "Si", "Si", "Si", "Si", "Pd", "Pd", "Pd", "Pd", "Pd", "Pd", "Pd", "Pd", "Cu", "Cu", "Cu", "Cu", "Cu", "Cu", "Cu", "Cu", "Pd", "Pd", "Pd", "Pd", "Pd", "Pd", "Pd", "Pd", "Cu", "Cu", "Cu", "Cu", "Cu", "Cu", "Cu", "Cu", "Pd", "Pd", "Pd", "Pd", "Pd", "Pd", "Pd", "Pd", "Cu", "Cu", "Cu", "Cu", "Cu", "Cu", "Cu", "Cu", "Pd", "Pd", "Pd", "Pd", "Pd", "Pd", "Pd", "Pd", "Cu", "Cu", "Cu", "Cu", "Cu", "Cu", "Cu", "Cu"], "positions_angstrom": [[-5.978, 6.216, 5.577], [-8.37, 10.359, 5.577], [-10.762, 6.216, 5.577], [-1.195, 6.216, 5.577], [-3.587, 2.074, 5.577], [-3.615, 4.82, 5.501], [-6.007, 8.963, 5.501], [-8.399, 4.82, 5.501], [-10.79, 8.963, 5.501], [-1.224, 0.678, 5.501], [-8.341, 7.613, 5.5], [-10.733, 11.756, 5.5], [-1.166, 3.471, 5.5], [-3.558, 7.613, 5.5], [-5.949, 3.471, 5.5], [-8.371, 6.215, 7.74], [-10.763, 10.358, 7.74], [-1.196, 2.073, 7.74], [-3.588, 6.215, 7.74], [-5.979, 2.073, 7.74], [-5.909, 7.622, 7.698], [-8.3, 3.479, 7.698], [-10.692, 7.622, 7.698], [-1.125, 7.622, 7.698], [-3.517, 3.479, 7.698], [-6.05, 4.809, 7.698], [-8.442, 8.952, 7.698], [-10.834, 4.809, 7.698], [-1.267, 4.809, 7.698], [-3.659, 8.952, 7.698], [-4.783, 4.143, 9.91], [-7.175, 8.285, 9.91], [-9.567, 4.143, 9.91], [0.0, 4.142, 9.91], [-2.392, 8.285, 9.91], [-7.175, 5.458, 9.91], [-9.567, 9.6, 9.91], [0.0, 1.315, 9.91], [-2.392, 5.458, 9.91], [-4.783, 9.6, 9.91], [-4.783, 6.97, 9.91], [-7.175, 2.828, 9.91], [-9.567, 6.97, 9.91], [0.0, 6.97, 9.91], [-2.392, 2.828, 9.91], [-5.98, 6.213, 12.096], [-8.373, 10.357, 12.112], [-10.762, 6.213, 12.124], [-1.193, 6.211, 12.114], [-3.585, 2.069, 12.097], [-3.531, 4.794, 12.094], [-5.927, 8.941, 12.094], [-8.323, 4.801, 12.103], [-10.715, 8.943, 12.122], [-1.141, 0.65, 12.108], [-8.425, 7.634, 12.107], [-10.809, 11.769, 12.124], [-1.242, 3.482, 12.106], [-3.638, 7.627, 12.095], [-6.034, 3.489, 12.095], [-8.373, 6.216, 14.302], [-10.76, 10.355, 14.343], [-1.19, 2.066, 14.306], [-3.581, 6.208, 14.284], [-5.98, 2.073, 14.285], [-5.931, 7.637, 14.27], [-8.328, 3.505, 14.301], [-10.693, 7.634, 14.343], [-1.125, 7.626, 14.318], [-3.528, 3.487, 14.279], [-6.034, 4.794, 14.276], [-8.436, 8.941, 14.315], [-10.829, 4.794, 14.344], [-1.235, 4.778, 14.306], [-3.629, 8.928, 14.27], [-4.782, 4.14, 16.428], [-7.168, 8.279, 16.441], [-9.564, 4.142, 16.493], [-11.957, 8.282, 16.498], [-2.393, 8.285, 16.444], [-7.077, 5.501, 16.497], [-9.486, 9.682, 16.589], [-12.019, 5.499, 16.558], [-2.415, 5.39, 16.452], [-4.747, 9.557, 16.447], [-4.819, 6.998, 16.454], [-7.154, 2.893, 16.45], [-9.5, 6.932, 16.547], [-0.059, 6.886, 16.589], [-2.488, 2.77, 16.507], [-7.797, 10.285, 18.495], [-7.76, 14.556, 18.599], [-10.736, 14.491, 18.449], [-10.735, 10.353, 18.576], [-13.705, 14.434, 18.596], [-13.667, 10.412, 18.482], [-16.694, 14.588, 18.597], [-16.726, 18.542, 18.608], [-9.197, 12.437, 18.971], [-9.299, 16.554, 18.569], [-12.261, 16.551, 18.98], [-12.174, 12.431, 18.571], [-15.074, 16.585, 18.615], [-15.344, 12.395, 18.826], [-18.354, 16.544, 18.63], [-18.072, 12.449, 18.807], [-7.659, 12.429, 20.848], [-7.784, 8.267, 20.728], [-10.633, 16.576, 20.799], [-10.827, 12.396, 20.796], [-13.811, 16.538, 20.843], [-13.674, 12.423, 20.733], [-16.709, 16.559, 20.703], [-16.716, 12.412, 20.882], [-9.213, 10.404, 20.752], [-9.268, 14.433, 20.744], [-12.194, 14.542, 20.745], [-12.254, 10.282, 20.751], [-15.224, 14.455, 20.758], [-15.191, 18.652, 20.718], [-18.223, 14.466, 20.716], [-18.203, 18.654, 20.759], [-7.741, 10.342, 22.869], [-7.741, 14.485, 22.869], [-10.731, 14.485, 22.869], [-10.731, 10.342, 22.869], [-13.721, 14.485, 22.869], [-13.721, 10.342, 22.869], [-16.71, 14.485, 22.869], [-16.71, 18.628, 22.869], [-9.236, 12.414, 22.869], [-9.236, 16.556, 22.869], [-12.226, 16.556, 22.869], [-12.226, 12.414, 22.869], [-15.215, 16.556, 22.869], [-15.215, 12.414, 22.869], [-18.205, 16.556, 22.869], [-18.205, 12.414, 22.869], [-7.741, 12.414, 24.966], [-7.741, 8.271, 24.966], [-10.731, 16.556, 24.966], [-10.731, 12.414, 24.966], [-13.721, 16.556, 24.966], [-13.721, 12.414, 24.966], [-16.71, 16.556, 24.966], [-16.71, 12.414, 24.966], [-9.236, 10.342, 24.966], [-9.236, 14.485, 24.966], [-12.226, 14.485, 24.966], [-12.226, 10.342, 24.966], [-15.215, 14.485, 24.966], [-15.215, 18.628, 24.966], [-18.205, 14.485, 24.966], [-18.205, 18.628, 24.966]]}, "work_of_adhesion_is_capped": "The calculated work to part is larger than the metal's own work of cohesion, so the work of adhesion is the latter. The work to part is the interface's, and a margin of under about 0.1 J/m² doesn't settle which would break first.", "notes_on_the_results": {"warnings": ["By PET-MAD's energies of known phases, these two would react, by 0.22 eV an atom. This is their contact before any new phase has grown."]}, "run_times": ["search of a film's placings with PET-MAD (154 atoms): 61 s on 16 vCPUs (Intel Xeon).", "r²SCAN+rVV10 relaxation of a slab, 5 runs (64 to 154 atoms): 66 to 301 s each on 16 vCPUs (AMD EPYC, Intel Xeon)."]}